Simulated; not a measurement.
{"material": "amorphous HfO₂", "defect": "interstitial Br", "method": "These results are calculated by density functional theory, in the hybrid HSE06 unless a key names another functional. The film is modelled by 6 periodic cells, with no surface, which were chosen from 12 for a low energy and a wide gap. First the learned potential PET-MAD-S 1.6 quenched them from the melt at about 70 K/ps, with springs to keep hot anions from pairing. r²SCAN then aged each by keeping whichever of over 100 local disturbances lowered it, and r²SCAN+rVV10 relaxed it to zero stress. Plain r²SCAN then relaxed its atoms once more. Each site is a random hollow of a cell. The film only relaxes about the defect, and isn't melted or annealed with it, so an impurity that was there during growth may be bonded otherwise. The search can move the defect by a bond or more, and to another place at each charge. Our plane-wave PAW DFT code relaxed each charge at fixed volume and spin, first in r²SCAN (500 eV) from distorted starts and from the neighbouring charges' structures, and then in HSE06 (450 eV) from the best of those, at Γ. Spin–orbit coupling and zero-point motion are left out. Charged cells have Kumagai and Oba's correction, and vertical levels that of Gake et al., both in our own code, with the film's dielectric constants from perturbation theory in r²SCAN, at Γ in one to three of its cells.", "known_error": "In our tests, mostly on vacancies, H and main-group guests in oxides and nitrides, a site's thermodynamic level in HSE06 moved by 0.05 eV in VASP at the same structures (root mean square), by 0.2 in a cell four times as large, and by 0.2 with 60% more starts, which moved a mean of six sites by 0.1. Most hardly moved, and a few by 1 eV or more. Those starts moved HSE06's vertical levels by 0.4 eV, and formation energies in both HSE06 and r²SCAN by 0.2, apart from two sites in Si₃N₄. Where we compared them, HSE06's gaps of such cells lay from about 1.5 eV under measured ones (SiO₂ and AlN) to about 1 over (Nb₂O₅), so whether a level near an edge is in a real film's gap isn't settled.", "check_against_measurements": "In HSE06, eleven vertical levels in amorphous oxides were 0.9 eV from measured absorption, photoemission and detrapping energies (root mean square), which misses our bar of 0.6, though an absorption also has the attraction that these leave out. The error in a change was 1.2 eV, against 2.1 for predicting none. HSE06's thermodynamic levels in two silicate glasses failed against redox potentials in melts: under 80% of pairs were in order, and changes were worse than predicting none. A melt compensates each charge and these cells don't, and the errors follow the defect's charge, by about 1 eV for each unit.", "definitions": "A level is the Fermi level at which two relaxed charges are equal in energy, whatever barrier lies between them. A vertical level keeps the atoms of its first charge, and has no attraction between electron and hole. Each method's edges are its own highest filled and lowest empty levels of the same cell with nothing added. They can be tail states, and they and the film's own traps can lie on the miscoordinated atoms that a fast quench leaves. U is the level at which a charge gains an electron less that at which it loses one. It is given only at sites where every carrier is on or beside the defect, so its mean needn't be the difference of the mean levels. A carrier counts as spread if under about half of it lies in a sphere of 15 atoms' volume. So small a cell can't hold a shallow, hydrogen-like state. A state with no unpaired electron is spin-restricted. Each method has its own state of each charge, which is the lowest that it found, except that one with a spread carrier has to be 0.7 eV lower to count, and one with a carrier trapped elsewhere 0.5 eV. Charges that weren't tried can be lower, as the film itself can trap further carriers. A bond is any contact within 0.45 Å of the covalent radii's sum that no third atom bridges at over 80°. Formation energies have the Fermi level at the method's own valence edge, and exchange atoms with solid Br₂. They leave out what the glass itself gained, where undoing the defect shows a gain. An atom's spin or share is that in its Voronoi cell.", "charges_tried": ["+1", "0", "−1"], "site": "4 of 6", "place_angstrom": [1.89, 1.29, 3.86], "the_host_cells_atoms_by_number_of_bonds_in_r2scan": {"Hf": {"5": 1, "6": 12, "7": 23}, "O": {"2": 1, "3": 48, "4": 23}}, "structure_before_relaxing_made_from_the_r2scan_host": {"lattice_angstrom": [[10.731, 0.354, -0.204], [0.352, 11.184, -0.263], [-0.196, -0.263, 11.079]], "positions_angstrom": {"Hf1": [8.15, 4.39, 10.36], "Hf2": [6.52, 8.17, 0.96], "Hf3": [5.05, 9.75, 4.28], "Hf4": [5.68, 4.62, 1.51], "Hf5": [9.13, 2.59, 6.93], "Hf6": [9.93, 0.0, 9.22], "Hf7": [9.82, 0.9, 3.98], "Hf8": [9.76, 9.43, 1.29], "Hf9": [4.0, 7.22, 2.78], "Hf10": [4.37, 0.43, 7.4], "Hf11": [1.1, 4.89, 3.71], "Hf12": [6.21, 9.71, 9.57], "Hf13": [2.88, 9.16, 7.96], "Hf14": [6.88, 1.65, 9.15], "Hf15": [8.8, 4.62, 2.67], "Hf16": [0.75, 5.02, 8.54], "Hf17": [2.84, 2.95, 1.49], "Hf18": [4.22, 3.53, 9.6], "Hf19": [8.93, 1.56, 1.19], "Hf20": [5.09, 0.73, 1.25], "Hf21": [7.72, 10.66, 6.11], "Hf22": [0.79, 6.07, 0.69], "Hf23": [3.02, 6.62, 5.92], "Hf24": [1.5, 8.84, 3.81], "Hf25": [3.48, 6.77, 10.52], "Hf26": [1.32, 0.41, 6.57], "Hf27": [8.81, 7.66, 9.38], "Hf28": [3.44, 3.35, 5.3], "Hf29": [8.58, 8.11, 4.08], "Hf30": [6.67, 1.88, 3.67], "Hf31": [6.2, 4.93, 4.94], "Hf32": [9.03, 5.56, 6.01], "Hf33": [1.25, 0.03, 1.23], "Hf34": [10.7, 8.42, 6.75], "Hf35": [1.67, 1.64, 9.66], "Hf36": [5.88, 6.75, 8.15], "O37": [5.63, 9.95, 0.49], "O38": [5.1, 6.67, 1.01], "O39": [7.47, 6.11, 9.5], "O40": [10.81, 1.42, 2.28], "O41": [2.19, 3.48, 8.79], "O42": [7.95, 0.95, 5.09], "O43": [9.07, 11.05, 2.36], "O44": [10.54, 1.93, 5.62], "O45": [8.76, 2.49, 3.21], "O46": [7.03, 6.04, 6.59], "O47": [2.13, 6.72, 3.82], "O48": [0.91, 9.97, 7.49], "O49": [4.83, 2.74, 2.04], "O50": [7.5, 5.55, 1.09], "O51": [7.88, 6.13, 4.14], "O52": [3.53, 10.28, 5.97], "O53": [2.49, 0.38, 8.3], "O54": [5.38, 7.78, 9.98], "O55": [5.5, 0.1, 5.78], "O56": [1.67, 4.58, 1.75], "O57": [1.22, 2.21, 0.44], "O58": [6.34, -0.13, 8.14], "O59": [2.55, 7.16, 1.2], "O60": [5.06, 2.26, 8.2], "O61": [8.18, 8.28, 2.1], "O62": [4.12, 7.58, 7.42], "O63": [6.98, 1.55, 1.65], "O64": [10.22, 4.3, 7.11], "O65": [2.44, 3.2, 3.6], "O66": [2.91, 1.73, 6.24], "O67": [9.73, 9.28, 8.5], "O68": [1.78, 5.71, 10.11], "O69": [10.23, 11.03, 0.0], "O70": [3.05, 0.75, 1.72], "O71": [9.72, 6.76, 7.74], "O72": [7.91, 3.78, 5.74], "O73": [10.1, 5.19, 10.02], "O74": [3.5, 1.85, 10.62], "O75": [8.49, 0.78, 7.7], "O76": [9.36, 9.54, 5.64], "O77": [4.84, 5.41, 3.28], "O78": [4.58, 10.01, 8.48], "O79": [1.73, 8.3, 5.84], "O80": [1.09, 10.66, 4.57], "O81": [3.34, 9.27, 3.18], "O82": [6.86, 3.97, 3.11], "O83": [3.91, 4.5, 0.41], "O84": [5.89, 0.49, 10.49], "O85": [5.64, 8.46, 2.71], "O86": [1.08, 9.51, 1.84], "O87": [5.39, 2.95, 4.89], "O88": [10.1, 4.61, 4.29], "O89": [6.19, 3.38, 10.49], "O90": [7.15, 8.39, 8.21], "O91": [10.33, 7.99, -0.09], "O92": [2.65, 8.36, 9.71], "O93": [4.42, 7.64, 4.81], "O94": [6.98, 9.12, 4.89], "O95": [10.78, 1.75, 8.21], "O96": [1.06, -0.29, 10.27], "O97": [4.49, 5.06, 6.08], "O98": [8.91, 12.51, 9.95], "O99": [8.02, 9.16, -0.31], "O100": [4.52, 5.47, 9.13], "O101": [-0.42, 8.39, 3.39], "O102": [1.52, 6.6, 7.56], "O103": [5.43, 0.21, 3.24], "O104": [2.0, 4.79, 5.6], "O105": [8.94, 3.34, 11.97], "O106": [10.29, 6.02, 2.15], "O107": [8.04, 3.32, 8.59], "O108": [10.03, 7.14, 5.25], "Br109": [1.89, 1.29, 3.86]}}, "gap_in_hse06_ev": 5.55, "gap_in_r2scan_ev": 4.42, "levels": [{"charges": "+1/0", "above_valence_edge_in_hse06_ev": 2.73, "below_conduction_edge_in_hse06_ev": 2.82, "above_valence_edge_in_r2scan_ev": 1.86}, {"charges": "0/−1", "above_valence_edge_in_hse06_ev": 1.05, "below_conduction_edge_in_hse06_ev": 4.5, "above_valence_edge_in_r2scan_ev": 0.39}, {"charges": "+1/−1", "above_valence_edge_in_hse06_ev": 1.89, "below_conduction_edge_in_hse06_ev": 3.66, "above_valence_edge_in_r2scan_ev": 1.12}], "vertical_levels": [{"from_charge": "+1", "to_charge": "0", "above_valence_edge_in_hse06_ev": 5.26, "below_conduction_edge_in_hse06_ev": 0.29}, {"from_charge": "0", "to_charge": "+1", "above_valence_edge_in_hse06_ev": 0.02, "below_conduction_edge_in_hse06_ev": 5.53}, {"from_charge": "0", "to_charge": "−1", "above_valence_edge_in_hse06_ev": 3.24, "below_conduction_edge_in_hse06_ev": 2.31}], "u_by_charge_in_hse06_ev": {"0": -1.68}, "states_in_hse06": [{"charge": "+1", "unpaired_electrons": 0, "carriers": "on or beside the defect", "lowest_of_the_charges_tried_at_fermi_levels": "below 1.89 eV", "formation_energy_in_r2scan_ev": -0.27, "correction_included_in_hse06_ev": 0.3, "bonds_of_the_added_Br": "O at 1.84, O at 2.29, Hf at 2.71 Å", "new_bonds_between_anions": ["O40–Br109 at 1.84 Å"], "unpaired_electrons_tried_in_either_method": [0, 2], "starts": {"HSE06": 1, "r²SCAN": 27}, "largest_force_ev_per_angstrom": 0.005, "relaxed_positions_of_atoms_that_moved_over_0.15_angstrom": {"Hf4": [5.71, 4.55, 1.71], "Hf5": [9.21, 2.76, 7.07], "Hf7": [9.55, 0.65, 4.27], "Hf8": [9.83, 9.2, 1.16], "Hf11": [1.11, 5.06, 3.76], "Hf13": [2.62, 9.42, 8.51], "Hf15": [8.83, 4.37, 2.76], "Hf16": [0.94, 5.43, 8.21], "Hf17": [2.89, 2.94, 1.2], "Hf18": [4.38, 3.58, 9.62], "Hf19": [8.95, 1.38, 1.29], "Hf21": [7.66, 10.81, 6.08], "Hf22": [0.86, 5.51, 0.53], "Hf23": [3.07, 7.08, 6.14], "Hf24": [1.41, 8.73, 3.66], "Hf26": [1.48, 0.25, 6.26], "Hf28": [3.27, 3.63, 6.16], "Hf29": [8.3, 8.04, 3.9], "Hf30": [6.04, 1.8, 3.93], "Hf33": [1.56, -0.6, 0.87], "Hf34": [10.58, 8.75, 6.7], "Hf35": [1.6, 1.97, 9.39], "O40": [11.21, 1.26, 1.76], "O41": [2.45, 3.53, 8.27], "O42": [7.68, 1.1, 4.99], "O43": [9.33, 10.89, 2.32], "O44": [10.5, 1.72, 5.8], "O45": [9.24, 2.35, 3.18], "O48": [0.88, 10.17, 7.46], "O49": [4.75, 2.66, 2.16], "O50": [7.52, 5.3, 1.25], "O53": [2.38, 0.52, 8.14], "O55": [5.44, 0.29, 5.69], "O56": [2.06, 4.59, 2.05], "O57": [1.34, 3.41, -0.08], "O59": [2.62, 6.95, 1.22], "O61": [8.24, 8.04, 1.89], "O62": [4.04, 7.83, 7.72], "O63": [6.98, 1.36, 1.95], "O64": [10.29, 4.47, 7.16], "O65": [2.26, 3.63, 4.5], "O66": [2.97, 1.65, 6.12], "O67": [9.59, 9.41, 8.42], "O68": [1.88, 5.7, 9.95], "O69": [10.45, 10.87, -0.09], "O70": [3.06, 0.69, 1.27], "O71": [9.89, 6.88, 7.71], "O72": [7.95, 3.87, 5.86], "O73": [9.95, 5.19, 9.98], "O74": [3.39, 1.97, 10.42], "O75": [8.37, 0.92, 7.7], "O76": [9.5, 10.2, 5.45], "O77": [4.99, 5.45, 3.38], "O78": [4.43, 10.21, 8.68], "O79": [1.48, 8.34, 5.66], "O80": [1.07, 10.62, 4.28], "O82": [6.87, 3.72, 3.33], "O83": [4.07, 4.46, 0.43], "O85": [5.79, 8.38, 2.77], "O86": [1.1, 9.16, 1.7], "O87": [5.12, 3.13, 5.2], "O88": [10.08, 4.89, 4.41], "O91": [10.42, 7.76, -0.16], "O92": [2.63, 8.76, 10.39], "O95": [10.49, 2.01, 8.56], "O96": [1.11, -0.1, 10.11], "O97": [4.48, 5.39, 6.29], "O98": [8.76, 12.29, 10.05], "O101": [-0.49, 8.12, 3.34], "O102": [1.52, 7.53, 7.98], "O103": [5.07, 0.14, 3.24], "O104": [1.88, 5.37, 6.41], "O105": [8.89, 3.14, 11.96], "O106": [10.39, 5.61, 2.0], "O108": [9.52, 7.54, 5.41], "Br109": [1.31, 2.0, 3.2]}}, {"charge": "0", "unpaired_electrons": 1, "carriers": "on or beside the defect", "formation_energy_in_r2scan_ev": 1.59, "bonds_of_the_added_Br": "O at 2.29, Hf at 2.69, Hf at 3.05 Å", "atoms_with_most_spin": [{"atom": "Br109", "spin": 0.54}, {"atom": "O65", "spin": 0.34, "from_the_added_atom_angstrom": 2.3, "bonds": "Hf at 1.99, Hf at 2.01, Br at 2.29 Å"}], "unpaired_electrons_tried_in_either_method": [1], "starts": {"HSE06": 1, "r²SCAN": 28}, "largest_force_ev_per_angstrom": 0.03, "relaxed_positions_of_atoms_that_moved_over_0.15_angstrom": {"Hf4": [5.68, 4.48, 1.68], "Hf5": [9.23, 2.74, 7.1], "Hf6": [9.77, 0.02, 9.19], "Hf7": [9.6, 0.77, 4.19], "Hf8": [9.86, 9.26, 1.13], "Hf11": [1.1, 5.04, 3.8], "Hf13": [2.6, 9.4, 8.45], "Hf15": [8.86, 4.43, 2.7], "Hf16": [1.03, 5.35, 8.21], "Hf17": [2.74, 2.76, 1.24], "Hf20": [5.23, 0.64, 1.2], "Hf21": [7.64, 10.8, 6.01], "Hf22": [0.92, 5.54, 0.54], "Hf23": [3.12, 7.08, 6.13], "Hf24": [1.46, 8.75, 3.65], "Hf26": [1.49, 0.31, 6.28], "Hf27": [8.94, 7.46, 9.41], "Hf28": [3.38, 3.65, 6.31], "Hf30": [6.02, 1.81, 3.92], "Hf33": [1.65, -0.59, 0.74], "Hf34": [10.63, 8.69, 6.67], "Hf35": [1.48, 1.75, 9.69], "O37": [5.9, 9.91, 0.51], "O39": [7.36, 6.13, 9.61], "O40": [11.89, 1.83, 0.37], "O41": [2.5, 3.6, 8.3], "O42": [7.72, 1.07, 4.89], "O43": [9.43, 10.99, 2.27], "O44": [10.49, 1.76, 5.8], "O45": [9.52, 2.38, 3.0], "O48": [0.83, 10.17, 7.3], "O49": [4.75, 2.58, 2.16], "O50": [7.49, 5.36, 1.25], "O53": [2.35, 0.52, 8.17], "O55": [5.44, 0.33, 5.66], "O56": [1.9, 4.37, 2.12], "O57": [1.49, 3.75, -0.31], "O59": [2.6, 6.87, 1.25], "O62": [4.1, 7.81, 7.7], "O63": [7.05, 1.41, 1.89], "O64": [10.33, 4.42, 7.19], "O65": [2.3, 3.69, 4.65], "O67": [9.61, 9.32, 8.4], "O68": [1.85, 5.87, 9.93], "O69": [10.4, 10.96, -0.09], "O70": [3.25, 0.4, 1.34], "O71": [9.95, 6.83, 7.69], "O72": [7.99, 3.84, 5.86], "O73": [9.82, 5.37, 10.04], "O74": [3.39, 1.85, 10.49], "O75": [8.36, 0.89, 7.62], "O76": [9.37, 9.93, 5.33], "O77": [5.02, 5.41, 3.37], "O78": [4.44, 10.17, 8.66], "O79": [1.56, 8.33, 5.63], "O80": [1.0, 10.58, 4.35], "O81": [3.36, 9.14, 3.1], "O82": [6.94, 3.7, 3.31], "O83": [4.0, 4.38, 0.5], "O86": [1.12, 9.4, 1.74], "O87": [5.19, 3.15, 5.22], "O88": [10.1, 4.77, 4.4], "O91": [10.53, 7.85, -0.14], "O92": [2.72, 8.74, 10.39], "O95": [10.47, 1.94, 8.58], "O96": [1.05, -0.48, 9.88], "O97": [4.61, 5.4, 6.37], "O98": [8.71, 12.28, 9.97], "O99": [8.15, 9.05, -0.39], "O101": [-0.4, 8.11, 3.24], "O102": [1.57, 7.56, 7.94], "O103": [5.23, 0.08, 3.22], "O104": [1.97, 5.38, 6.43], "O105": [8.87, 3.19, 11.9], "O106": [10.38, 5.69, 2.03], "O108": [9.82, 7.37, 5.3], "Br109": [2.05, 1.67, 3.6]}}, {"charge": "−1", "unpaired_electrons": 0, "lowest_of_the_charges_tried_at_fermi_levels": "above 1.89 eV", "formation_energy_in_r2scan_ev": 1.98, "correction_included_in_hse06_ev": -0.21, "bonds_of_the_added_Br": "Hf at 2.75, Hf at 2.98, Hf at 3.03, Hf at 3.16 Å", "other_minima": [{"uncorrected_energy_over_this_in_hse06_ev": 0.31, "unpaired_electrons": 0}], "unpaired_electrons_tried_in_either_method": [0], "starts": {"HSE06": 2, "r²SCAN": 18}, "largest_force_ev_per_angstrom": 0.037, "relaxed_positions_of_atoms_that_moved_over_0.15_angstrom": {"Hf2": [6.58, 7.98, 0.95], "Hf4": [5.68, 4.51, 1.72], "Hf5": [9.16, 2.69, 7.07], "Hf7": [9.69, 0.9, 4.15], "Hf8": [9.82, 9.3, 1.16], "Hf13": [2.6, 9.57, 8.54], "Hf16": [1.02, 4.92, 8.47], "Hf17": [2.88, 2.65, 1.34], "Hf20": [5.33, 0.53, 1.27], "Hf21": [7.65, 10.77, 6.02], "Hf22": [0.85, 5.64, 0.5], "Hf23": [3.1, 7.09, 6.33], "Hf24": [1.42, 8.72, 3.67], "Hf25": [3.45, 6.92, 10.6], "Hf26": [1.5, 0.33, 6.25], "Hf27": [8.96, 7.45, 9.41], "Hf28": [3.42, 3.69, 6.27], "Hf30": [6.06, 1.8, 3.96], "Hf31": [6.29, 4.96, 5.09], "Hf32": [9.16, 5.64, 6.05], "Hf33": [1.62, -0.48, 0.83], "Hf34": [10.71, 8.66, 6.73], "Hf35": [1.48, 1.81, 9.64], "O37": [5.92, 9.83, 0.55], "O39": [7.32, 6.13, 9.62], "O40": [11.94, 2.01, 0.34], "O41": [2.57, 3.43, 8.31], "O42": [7.81, 1.07, 4.91], "O43": [9.48, 11.07, 2.28], "O44": [10.52, 1.82, 5.8], "O45": [9.49, 2.5, 2.98], "O46": [7.21, 6.09, 6.66], "O48": [0.8, 10.23, 7.33], "O49": [4.78, 2.54, 2.28], "O50": [7.44, 5.47, 1.25], "O53": [2.36, 0.55, 8.16], "O55": [5.48, 0.38, 5.67], "O56": [1.76, 4.23, 1.91], "O57": [1.27, 3.99, -0.81], "O59": [2.56, 6.83, 1.22], "O62": [4.26, 7.85, 7.73], "O63": [7.08, 1.43, 1.92], "O65": [2.52, 3.93, 4.6], "O66": [3.06, 1.72, 6.18], "O68": [1.75, 6.11, 9.89], "O69": [10.42, 11.04, -0.05], "O70": [3.34, 0.44, 1.24], "O71": [10.1, 6.81, 7.73], "O73": [9.73, 5.45, 10.01], "O74": [3.35, 1.91, 10.5], "O75": [8.36, 0.85, 7.65], "O76": [9.31, 9.79, 5.45], "O77": [5.03, 5.42, 3.4], "O78": [4.48, 10.25, 8.69], "O79": [1.54, 8.2, 5.61], "O80": [0.86, 10.45, 4.52], "O81": [3.33, 9.14, 3.09], "O82": [6.95, 3.73, 3.3], "O83": [4.0, 4.3, 0.57], "O86": [1.11, 9.39, 1.75], "O87": [5.26, 3.16, 5.26], "O88": [10.16, 4.8, 4.38], "O91": [10.5, 7.86, -0.08], "O92": [2.75, 8.87, 10.5], "O95": [10.46, 1.93, 8.55], "O96": [1.06, -0.39, 9.95], "O97": [4.71, 5.41, 6.45], "O98": [8.76, 12.35, 9.98], "O99": [8.16, 9.02, -0.36], "O100": [4.45, 5.5, 9.29], "O101": [-0.44, 8.14, 3.26], "O102": [1.76, 7.86, 7.95], "O103": [5.27, 0.03, 3.26], "O104": [2.06, 5.37, 6.78], "O105": [8.82, 3.27, 11.9], "O106": [10.34, 5.75, 1.96], "O108": [9.85, 7.36, 5.34], "Br109": [1.75, 1.29, 3.45]}}]}